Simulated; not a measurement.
{"formula": "ZnNiP2O7", "space_group": "P-1", "property": "orbital make-up of the electronic states", "method": {"name": "r²SCAN+U (U = 2.4 eV on Ni), with Löwdin's projections of the states", "program": "our DFT code", "known_error": "In our tests on eleven compounds of Cr to Ni, VASP's U, which acts on other orbitals than our DFT code's, gave the d states 1 to 9 points more of the valence edge, in one made the lowest empty state another band's, and moved the d states' centre up by up to 0.4 eV and the anion's p down by up to 0.6 in the five where those were compared, while another choice of orbitals often changes a share by 10 to 60% of itself."}, "notes": ["Our DFT code projects the states on free atoms' orbitals, made orthogonal by Löwdin's method, and our own script averages over energy, so counts and shares are approximate.", "A shell's centre is the mean energy of the middle 80% of its filled states, over all its element's atoms, and its marks are the means around their 10% and 90% points. Its count includes its share of the bonds, so a formally empty shell has one too.", "What a shell has below the lowest energy that is counted, as in the 2s bands of N, O and F, is left out, so its count can be short.", "In our tests against measurement (in arXiv:1505.05245 and arXiv:2007.11150), r²SCAN put the d states of Zn and Cd 1.6 to 3.2 eV too high.", "Energies are from the valence-band top, and states are counted down to −12 eV, or −17 for Zn 3d. A shell may have gaps between its marks, so its centre is a mean and needn't be a level. Weight in a distant band can pull a mark far out, and the centre too.", "The U lowers the filled states of the shell that it acts on and raises the empty ones, so these figures depend on its size.", "The shares of the highest filled and the lowest empty state are means over any states that are degenerate with them. Those within 0.3 eV can differ, since a flatter band nearby can outweigh that state.", "The rest of the states lies in shells that aren't named, such as most elements' outer s, or in no orbital, as between the atoms. Most metals' empty p shells aren't projected on, so their neighbours' counts and shares take in part of that weight.", "The remaining notes are on the crystal's structure and ground state.", "In our tests on oxides of divalent Mn or Ni, the gap in r²SCAN with a U was mostly too narrow, by up to 1.8 eV.", "r²SCAN+U can choose the wrong magnetic order, or give one to a crystal that really has none."], "caution": "The crystal's structure or ground state is in some doubt; see the notes after the results.", "values": {"filled_shells": {"Zn 3d": {"electrons_per_atom": 10.0, "centre_eV": -4.44, "lower_mark_eV": -5.7, "upper_mark_eV": -2.7}, "Ni 3d": {"electrons_per_atom": 8.2, "centre_eV": -2.19, "lower_mark_eV": -5.0, "upper_mark_eV": -0.6}, "P 3p": {"electrons_per_atom": 1.1, "centre_eV": -5.69, "lower_mark_eV": -9.2, "upper_mark_eV": -2.3}, "O 2p": {"electrons_per_atom": 5.1, "centre_eV": -3.35, "lower_mark_eV": -7.2, "upper_mark_eV": -0.7}}, "shares_within_0.3_eV_of_the_valence_band_top_percent": {"O 2p": 78, "Ni 3d": 19, "Zn 3d": 1, "P 3p": 1, "the rest": 2}, "shares_within_0.3_eV_of_the_conduction_band_bottom_percent": {"Ni 3d": 86, "O 2p": 7, "P 3p": 1, "the rest": 6}, "shares_of_the_highest_filled_state_percent": {"O 2p": 78, "Ni 3d": 19, "Zn 3d": 1, "the rest": 2}, "shares_of_the_lowest_empty_state_percent": {"Ni 3d": 64, "O 2p": 6, "P 3p": 2, "the rest": 28}}, "structure": {"cell": {"a": 6.115, "b": 6.356, "c": 6.639, "alpha": 67.75, "beta": 79.3, "gamma": 80.77}, "sites": [["Zn", "2i", 0.0584, 0.2224, 0.2799], ["Ni", "2i", 0.3496, 0.4036, 0.7256], ["P", "2i", 0.1459, 0.7097, 0.2684], ["P", "2i", 0.411, 0.859, 0.8268], ["O", "2i", 0.0125, 0.4203, 0.7844], ["O", "2i", 0.0267, 0.8692, 0.3862], ["O", "2i", 0.2553, 0.8814, 0.045], ["O", "2i", 0.2798, 0.7175, 0.7578], ["O", "2i", 0.3278, 0.5419, 0.3865], ["O", "2i", 0.3642, 0.2678, 0.0968], ["O", "2i", 0.4255, 0.102, 0.6785]], "relaxed_in": "r²SCAN+U (U = 2.4 eV on Ni)", "starting_structure": "a calculated one from the Materials Project"}, "ground_state": {"method": "r²SCAN+U", "program": "our DFT code", "energy_above_hull_meV_per_atom": 13, "magnetic_order": "antiferromagnetic"}, "notes_on_the_results": {"notes": ["The remaining notes are on the crystal's structure and ground state.", "The crystal lies 13 meV per atom above another structure of this formula, one from the Materials Project in space group P2_1/c."]}, "run_times": {"this_property": ["Our DFT code, r²SCAN+U single point with density of states (44 atoms, 48 k-points, 441-point k-mesh for the density of states, spin-polarised): 3.6 min on 16 vCPUs (AMD EPYC)."]}}